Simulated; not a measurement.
{"formula": "HoCoSi", "space_group": "Pnma", "property": "orbital make-up of the electronic states", "method": {"name": "r²SCAN, with Löwdin's projections of the states", "program": "our DFT code", "known_error": "In our tests on 61 crystals, our DFT code and VASP agreed within 0.05 eV on a centre and 1 point on a share nine times in ten, but another choice of orbitals often changes a share by 10 to 60% of itself, and typically moves a centre by 0.1 eV, or by 0.3 for an early metal's d and 0.7 for a metal's p."}, "notes": ["Our DFT code projects the states on free atoms' orbitals, made orthogonal by Löwdin's method, and our own script averages over energy, so counts and shares are approximate.", "A shell's centre is the mean energy of the middle 80% of its filled states, over all its element's atoms, and its marks are the means around their 10% and 90% points. Its count includes its share of the bonds, so a formally empty shell has one too.", "Energies are from the Fermi level, and states are counted down to −12 eV, or −17 for Ho 5d and Si 3p. A shell may have gaps between its marks, so its centre is a mean and needn't be a level. Weight in a distant band can pull a mark far out, and the centre too.", "Densities of states are of both spins, and are converged to about 5%, except beside narrow peaks and in dips. Those at the Fermi level are averaged over about 0.1 eV, so beside a steep edge they take in its tail.", "The rest of the states lies in shells that aren't named, such as most elements' outer s, or in no orbital, as between the atoms. Most metals' empty p shells aren't projected on, so their neighbours' counts and shares take in part of that weight.", "The d shell of Ho is wide enough to take in part of the neighbours' states, so its weight in the filled states and at the Fermi level can be too high.", "The remaining notes are on the crystal's structure and ground state.", "A real form can lie above another if it is made at high pressure or temperature. DFT can also misrank two forms, as r²SCAN puts rutile above anatase, and hcp Co above bcc.", "Ho is calculated as trivalent, with its 4f electrons held in the core, so their moment and levels are left out. Its PAW file is pslibrary's, regenerated with an added f projector that was set by agreement with VASP.", "r²SCAN puts the magnetic metals Cr, Fe and Co too low in energy beside many of their compounds, so one that has been made can seem unstable, most of all where that element is among its competing phases.", "r²SCAN can give a metal moments that are too large, or that the real one lacks, and can choose the wrong order."], "caution": "The crystal's structure or ground state is in some doubt; see the notes after the results.", "values": {"filled_shells": {"Ho 5d": {"electrons_per_atom": 2.4, "centre_eV": -2.62, "lower_mark_eV": -7.1, "upper_mark_eV": -0.5}, "Co 3d": {"electrons_per_atom": 7.9, "centre_eV": -1.9, "lower_mark_eV": -3.4, "upper_mark_eV": -0.7}, "Si 3p": {"electrons_per_atom": 3.0, "centre_eV": -3.04, "lower_mark_eV": -4.9, "upper_mark_eV": -0.8}}, "states_at_the_fermi_level_per_eV_per_atom": 0.67, "mean_states_per_eV_per_atom_in_ranges_from_the_fermi_level": {"−1.5 to 0 eV": 1.03, "−0.3 to 0 eV": 0.55, "0 to 0.3 eV": 0.49, "0 to 1.5 eV": 0.47}, "shares_at_the_fermi_level_percent": {"Co 3d": 42, "Ho 5d": 30, "Si 3p": 20, "the rest": 9}, "states_at_the_fermi_level_per_eV_per_atom_of_its_element": {"Ho 5d": 0.6, "Co 3d": 0.83, "Si 3p": 0.39}}, "structure": {"cell": {"a": 6.864, "b": 4.19, "c": 6.825}, "sites": [["Ho", "4c", 0.021, 0.25, 0.1912], ["Co", "4c", 0.3491, 0.25, 0.9317], ["Si", "4c", 0.1943, 0.25, 0.6054]], "relaxed_in": "r²SCAN", "starting_structure": "a calculated one from the Materials Project"}, "ground_state": {"method": "r²SCAN", "program": "our DFT code", "energy_above_hull_meV_per_atom": 34, "magnetic_order_without_4f_moments": "antiferromagnetic"}, "notes_on_the_results": {"notes": ["Within 1.5 eV of the Fermi level the density of states, per eV and atom and averaged over about 0.1 eV, is highest (1.64) at −1.15 eV. It stays above half of that from −2.23 to −0.43 eV, which reaches beyond those 1.5 eV. Within 1.5 eV of the Fermi level it is lowest (0.24) at +0.45 eV.", "The remaining notes are on the crystal's structure and ground state.", "The crystal lies 34 meV per atom above another structure of this formula, one built by analogy with a form of HoFeSi, in space group P4/nmm."]}, "run_times": {"this_property": ["Our DFT code, r²SCAN single point with density of states (12 atoms, 225 k-points, 1,600-point k-mesh for the density of states, spin-polarised): 96 s on 16 vCPUs (AMD EPYC)."]}}